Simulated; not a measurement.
{"formula": "CaWO4", "space_group": "I4_1/a", "property": "the elastic constants, and the bulk, shear and Young's moduli", "method": {"name": "small strains, starting from the crystal as relaxed in r²SCAN+D3", "program": "our DFT code", "run_in": "r²SCAN+D3", "as_run": ["Our DFT code strained the relaxed crystal, in r²SCAN+D3."], "in_general": "The cell is strained slightly along each independent direction, its atoms are relaxed, and the elastic constants are read from the stresses, in the ground state's own method and magnetic order. The moduli are Hill's means for a dense polycrystal at 0 K. They say how a perfect crystal gives at first, and nothing of when it yields or breaks. Our DFT code, VASP or ABINIT gives the forces and stresses, and our own scripts fit the constants to them. Outside our DFT code they also relax the atoms, and they correct VASP's stress for its cutoff."}, "notes": ["Our DFT code strained the relaxed crystal, in r²SCAN+D3."], "values": {"bulk_modulus_in_GPa": 88, "shear_modulus_in_GPa": 39, "Young's_modulus_in_GPa": 103}, "structure": {"origin_choice": 2, "cell": {"a": 5.221, "c": 11.277}, "sites": [["Ca", "4a", 0, 0.25, 0.125], ["W", "4b", 0, 0.25, 0.625], ["O", "16f", 0.1554, 0.0086, 0.7114]], "relaxed_in": "r²SCAN+D3", "starting_structure": "a measured one from the Crystallography Open Database"}, "notes_on_the_results": {"notes": ["Elastic constants in GPa (atoms relaxed under strains of about 1%, x along a and y in the plane of a and b): C₁₁ = 159, C₁₂ = 71.3, C₁₃ = 49.2, C₃₃ = 140, C₄₄ = 35.3, C₆₆ = 43.1, C₁₆ = −21.2.", "A polycrystal, by Hill's mean: bulk modulus 88.0 GPa, shear modulus 39.3 GPa, Young's modulus 103 GPa, Poisson's ratio 0.31."]}, "run_times": {"this_calculation": ["Our DFT code, r²SCAN+D3 relaxation in a fixed cell for the elastic constants, 4 runs (12 atoms, 128 k-points): from 27 s (5 steps) to 1.8 min (6 steps) on 16 vCPUs (Intel Xeon), summing to 4.0 min.", "Our DFT code, r²SCAN+D3 relaxation in a fixed cell for the elastic constants (12 atoms, 128 k-points, 2 steps): 16 s on 4 vCPUs (Intel Xeon).", "Together these used 65 vCPU-minutes."]}}